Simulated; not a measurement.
{"formula": "BiCdS2Br", "space_group": "C2/m", "property": "point defect", "of": {"defect": "Pb on Bi's site"}, "method": {"name": "r²SCAN supercell at one k-point, searched from several starting structures in PBEsol, corrected for its size, and set against HSE06's band edges", "program": "VASP 6.6.1, with our DFT code for the band edges and the permittivity, and pydefect 0.10.1 for the correction", "known_error": "Twenty-four acceptors' levels were 0.26 eV from measured ones on average, and mostly too deep; formation energies were 0.5 eV off for Schottky and Frenkel pairs, nearly all in halides, and a like calculation of neutral oxygen vacancies was 0.8 eV off."}, "notes": ["Charges from +1 to −1 were calculated, in a supercell of 50 atoms whose images lie 9.7 Å apart. There, at one mean-value k-point, away from Γ, VASP relaxed nine defect structures with PBEsol, and then, with r²SCAN, the best at each charge that the defect held. A relaxation stops, often at its first step in the second functional, once it is predicted to gain under 4 meV more in the first or 8 meV in the second, and that gain is counted. One that runs out of steps may have up to 50 meV left. The size correction (after Kumagai and Oba) uses a static permittivity of 15 to 53 by axis.", "Spin–orbit coupling is left out, and could move a level in the 6p shell of Pb by half an eV or more, though hardly one in its 6s shell.", "Only the nearest neighbours are listed, so longer bonds may be left out. In such a compound of Bi, HSE06's gap may be too wide as well as too narrow, and the levels' depths err with it. The edges' error also passes into the formation energies of charged states, and of those with a shallow or localised carrier.", "The remaining notes are on the crystal's structure and ground state.", "Without spin–orbit coupling, the gap in r²SCAN of a compound of Pb, Bi or Po can be far wider than the real one, as it is in PbTe and Bi₂Te₃.", "With spin–orbit coupling a gap in r²SCAN is usually too narrow, so it needn't be nearer the real one than the gap without."], "caution": "Some of these results are doubtful; see the notes after them.", "values": {"host_band_gap_eV": 2.58, "stable_charges": [1, -1], "further_charges_may_be_stable": true, "transition_levels": [{"charges": "+1/-1", "above_valence_band_eV": 0.4, "below_conduction_band_eV": 2.18}], "formation_energy_with_fermi_level_at_valence_band_top_eV": {"+1": 0.96, "-1": 1.76}, "formation_energy_with_fermi_level_in_mid_gap_eV": 0.47, "growth_for_these_energies": {"favours_the_defect": "most", "chemical_potentials_from_elements_at_0_K_eV": {"Pb": -1.04, "Bi": -0.48}, "in_equilibrium_with": ["Br₂ gas at 1000 K and 1 bar", "solid CdS from the Materials Project", "solid Bi₂S₃ from the Materials Project", "solid Pb₃SBr₄ (structure by analogy)"]}}, "structure": {"cell": {"a": 13.073, "b": 4.03, "c": 9.656, "beta": 91.58}, "sites": [["Bi", "4i", 0.283, 0, 0.1941], ["Cd", "2a", 0, 0, 0], ["Cd", "2c", 0, 0, 0.5], ["S", "4i", 0.0812, 0, 0.7564], ["S", "4i", 0.3563, 0, 0.9464], ["Br", "4i", 0.3625, 0, 0.57]], "relaxed_in": "r²SCAN", "starting_structure": "a measured one from the Crystallography Open Database"}, "ground_state": {"method": "r²SCAN", "program": "our DFT code", "energy_above_hull_meV_per_atom": 0, "magnetic_order": "none"}, "notes_on_the_results": {"notes": ["Aligned by the mean electrostatic potential, HSE06's valence-band top lies 0.36 eV below r²SCAN's, and its conduction-band bottom 0.09 eV above r²SCAN's, whose gap is 2.13 eV with the supercell's settings. These values leave out spin–orbit coupling, which narrows the ground state's gap by 0.43 eV. Unless it is said below, a deep level stays put while those edges move, so its depth changes by that edge's shift.", "The level (+1/−1) is where those two charges cross, but the charge 0 may be stable between them, since the search for a trapped hole found only one that has at most a quarter of its orbital on any one atom, and whose depth this method can't give. Such a carrier can still be a small polaron that one atom shares with its neighbours. By r²SCAN or r²SCAN+rVV10, with the self-interaction taken out, most that we examined had over two thirds of their orbital on seven atoms. The charge of +1 may not be stable at all, since the state at a charge of 0 may lie lower.", "At a charge of −1, it has 5 S at 2.82 to 3.13 Å and 3 Br at 3.45 to 3.51 Å, where Bi had 5 S at 2.60 to 3.01 Å and 2 Br at 3.62 Å. At a charge of +1, it has 5 S at 2.52 to 2.75 Å, where Bi had 5 S at 2.60 to 3.01 Å, and lies 0.5 Å off the site.", "These further numbers aren't settled. A state at a charge of 0 isn't counted, since a carrier might trap itself more deeply. If it is counted, then by r²SCAN's own states, at +1, 0 and −1, the metastable (0/−1) lies 0.40 eV above the valence-band top. At a charge of 0 the search for a trapped hole found one that is bound by 0.34 eV, but only 25% of it lies on its leading atom. The distortion that traps the hole costs 0.47 eV, so that its light would peak at 1.78 eV.", "Br₂ is taken as no richer than at 1000 K and 1 bar, and all else is at 0 K. With the Fermi level less than 0.82 eV below the conduction-band bottom its energy is below zero, so it would form until it had pushed the Fermi level back."]}, "run_times": {"this_property": ["Our DFT code, r²SCAN single point, 2 runs (10 atoms): 8 s (40 k-points) and 15 s (162 k-points) on 4 vCPUs (AMD EPYC).", "Our DFT code, HSE06 single point with band energies (10 atoms, 48 k-points, bands at 1 k-point): 42 s on 16 vCPUs (AMD EPYC).", "Our DFT code, r²SCAN single point with band energies (10 atoms, 96 k-points, bands at 4 k-points): 19 s on 4 vCPUs (Intel Xeon).", "Our DFT code, r²SCAN DFPT Γ-point phonons, permittivity and Born charges with their ground state (10 atoms, 60 k-points, further k-points of its own for the field's response): 53 s on 16 vCPUs (AMD EPYC).", "pydefect, finite-size charge corrections, 17 runs: 1 to 4 s each on 4 vCPUs, summing to 43 s.", "Its runs, timed or not, include those on the perfect crystal, and any on an element, but not those behind its hull of competing phases."]}}